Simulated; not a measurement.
{"formula": "CeCm3(PO4)4", "space_group": "Cm", "property": "refractive index and optical absorption", "method": {"name": "r²SCAN+U by independent particles, moved to HSE06's gap, without excitons, local fields, phonons or spin–orbit coupling", "program": "dft", "known_error": "We have no test on magnets, and in our tests on 54 other crystals with direct gaps over 1.2 eV, it missed the refractive index measured below the gap by 3% on average."}, "notes": ["Spin–orbit coupling, which is left out, splits a partly filled f shell, and may change the gap and this spectrum markedly.", "The onsets share the error of HSE06's gap. We have no test on such magnets, and in our tests on four magnetic dioxides of actinides HSE06 missed the measured gap by 0.3 eV on average.", "Coordinates of k are in the reciprocal axes of the conventional cell.", "The remaining notes are on the crystal's structure and ground state.", "Nearly all the compounds of Cm from which the hull is built are copies of like elements' compounds, so a missing competing phase is likelier than usual.", "In our tests on UO₂, CeO₂ and CeF₃, the gap in r²SCAN+U was about 1 to 3 eV too narrow (against the measured gaps in Chen and Kaltsoyannis, J. Phys. Chem. C 126, 11426, 2022; Lukens et al., Chemical Science, 2023; and Itoh et al., Journal of Luminescence, 2009).", "r²SCAN+U can choose the wrong magnetic order, or give one to a crystal that really has none."], "caution": "Some of these results are doubtful; see the notes after them.", "values": {"refractive_index_at_long_wavelengths": 1.74, "electronic_permittivity": 3.02, "refractive_index_at_589_nm": 1.75, "refractive_index_at_589_nm_by_polarisation": {"at 41° from c": 1.73, "along b": 1.73, "at 49° from a": 1.8}, "birefringence_at_long_wavelengths": 0.068, "birefringence_at_589_nm": 0.07, "abbe_number": 78, "onset_of_direct_absorption_at_1_per_μm_eV": 4.91, "onset_above_band_gap_eV": 0.41, "onset_of_direct_absorption_at_10_per_μm_eV": 7.44, "direct_absorption_at_589_nm_per_μm": 0, "efficiency_of_an_ideal_solar_cell_0.5_μm_thick_by_direct_absorption_percent": 0.0}, "structure": {"cell": {"a": 9.445, "b": 7.1, "c": 9.444, "beta": 97.49}, "sites": [["Ce", "2a", -0.0004, 0, 0.0002], ["Cm", "2a", 0.1243, 0, 0.6246], ["Cm", "2a", 0.4995, 0, 0.5005], ["Cm", "2a", 0.6248, 0, 0.1261], ["P", "2a", 0.2513, 0, 0.2517], ["P", "2a", 0.3755, 0, 0.8739], ["P", "2a", 0.7478, 0, 0.749], ["P", "2a", 0.8736, 0, 0.3768], ["O", "2a", 0.2135, 0, 0.8825], ["O", "2a", 0.2416, 0, 0.4137], ["O", "2a", 0.3843, 0, 0.7119], ["O", "2a", 0.4134, 0, 0.2423], ["O", "2a", 0.7115, 0, 0.3857], ["O", "2a", 0.7378, 0, 0.9109], ["O", "2a", 0.8823, 0, 0.2147], ["O", "2a", 0.9095, 0, 0.7387], ["O", "4b", 0.1714, 0.3284, 0.6728], ["O", "4b", 0.1756, 0.172, 0.1759], ["O", "4b", 0.4506, 0.3288, 0.4527], ["O", "4b", 0.4518, 0.1704, 0.9513]], "relaxed_in": "r²SCAN+U (U = 1 eV on Ce)", "starting_structure": "a guess, made by putting other elements into another crystal's structure, with its cell estimated from like compounds, by learned potentials and a fit to DFT's volumes"}, "ground_state": {"method": "r²SCAN+U", "program": "dft", "energy_above_hull_meV_per_atom": 17, "magnetic_order": "ferrimagnetic", "kind_of_order_is_decided_in_this_method": false}, "notes_on_the_results": {"notes": ["Every transition is moved up by 2.54 eV, which makes the least direct gap 4.51 eV, as in HSE06. That is also its band gap, to within 0.02 eV. The calculated cell is nearly 2 copies of a smaller one, whose bands it folds together, so the least direct gap here may be an indirect gap of that smaller cell.", "The transition across r²SCAN+U's least direct gap, at the zone-boundary point k = (1, 0, −0.5) in this cell's folded zone, is forbidden or nearly so: its Kane energy 2|p|²/m is under 0.01 eV. No transition at that point up to 3.0 eV higher has a mean Kane energy of 1 eV.", "Direct absorption that is under 1 per μm, but can still matter in a thick piece, begins at the least direct gap of 4.51 eV.", "Some polarisation reaches 1 per μm at 4.90 eV, but from 4.96 to 6.36 eV none does, and only at 7.25 eV do they all. The first polarisation lies along b and the last along b, 0° apart. In between, the strongest absorption falls back to 0.00 per μm, at 5.60 eV.", "Up to 12 eV, the mean ε₂, smoothed by 0.1 eV, has peaks of 0.72 at 7.6 eV and 1.9 at 9.2 eV.", "The shift exceeds the gap that it corrects, so the strength of the absorption near the edge is uncertain. Where that absorption is strong, the index is uncertain too, even at long wavelengths. In a magnet one shift for all transitions is crude, and those within an ion's own shell, which colour many such crystals, are missing. With Cm, spin–orbit coupling could lower the edge by anything from almost nothing to about 1.2 eV, and no value from this spectrum is corrected for that. If p, d or f levels of Cm form a band edge, spin–orbit coupling mixes them, which can brighten a weak or forbidden transition, though not one that parity forbids, and can shrink the spread between polarisations. r²SCAN+U misplaces the f levels of Ce and Cm, so the transitions from or to them are unreliable.", "A weaker band lies below the main absorption, and the onset at 1 per μm may be either's.", "The remaining notes are on the crystal's structure and ground state.", "The magnetic order is undecided, since the lowest states are too close to rank with confidence."]}, "run_times": {"this_property": ["HSE06 single point with band energies (24 atoms, 30 k-points, bands at 4 k-points, spin-polarised): 34 min on 16 vCPUs (Intel Xeon).", "r²SCAN+U single point with independent-particle optics, 2 runs (24 atoms, 128 k-points, spin-polarised): 3.9 min (1 k-point for the optics, 82 empty bands) and 39 min (117 empty bands, k·p interpolation between the k-points) on 16 vCPUs (Intel Xeon).", "Together these used 21 vCPU-hours."]}}